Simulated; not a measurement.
{"formula": "CsAmS2", "space_group": "R-3m", "property": "magnetic ground state among collinear orders", "method": {"name": "r²SCAN+rVV10", "program": "dft", "known_error": "On compounds of Ce, Yb and the actinides in our tests, it told rightly whether a magnet has a net moment or is an antiferromagnet in 29 of 41, and gave moments to 30 of 43 that have no magnetic order."}, "notes": ["The moments are spins alone, and a site's is that within a sphere whose radius is about 0.4 of its atom's shortest bond.", "The values with spin–orbit coupling rest on a further run, with no atom moved and the spins started along c. All the others leave it out.", "The polarisation is averaged over about 0.1 eV.", "Nearly all the compounds of Am from which the hull is built are copies of like elements' compounds, so a missing competing phase is likelier than usual.", "A partly filled 5f shell has several states in r²SCAN, and a calculation can end in one that is up to 0.1 eV per atom above the lowest, with another gap and another ranking of the magnetic orders. In our tests against measurement, r²SCAN bound trivalent americium too weakly, by about 0.8 eV for each Am atom, and tetravalent by 0.4. So it can make americium divalent where it really isn't.", "The moments on americium are the spins alone, without the orbital moment. In trivalent americium, the usual kind, the orbital moment cancels the spin, so americium may really have no moment.", "r²SCAN+rVV10 can give a metal moments that are too large, or that the real one lacks, and can choose the wrong order."], "caution": "Some of these results are doubtful; see the notes after them.", "values": {"magnetic_order": "ferromagnetic", "kind_of_order_is_decided_in_this_method": false, "net_moment_μB_per_formula_unit": 6.0, "magnetisation_T": 0.58, "site_moments_μB": {"Am": 5.88, "S": -0.12}, "spin_polarisation_at_fermi_level_percent": 100, "whole_band_gap_of_the_insulating_spin_eV": 3.16, "with_spin_orbit": {"sizes_of_spin_moments_μB": {"Am": 5.67}, "net_spin_moment_μB_per_formula_unit": 5.84}, "without_it_on_the_same_k_points": {"sizes_of_spin_moments_μB": {"Am": 5.88}, "net_spin_moment_μB_per_formula_unit": 6.0}, "list_of_orders": [{"order": "spins opposed in none of the Am–Am pairs at 4.18 Å and all at 8.29 Å", "energy_meV_per_magnetic_atom": 0.0}, {"order": "parallel spins", "energy_meV_per_magnetic_atom": 0}, {"order": "spins opposed in none of the Am–Am pairs at 4.18 Å and half at 8.29 Å", "energy_meV_per_magnetic_atom": 0.0}, {"order": "spins opposed in 1/3 of the Am–Am pairs at 4.18 Å and 5/6 at 8.29 Å", "energy_meV_per_magnetic_atom": 32}]}, "structure": {"cell": {"a": 4.184, "c": 23.797}, "sites": [["Cs", "3a", 0, 0, 0], ["Am", "3b", 0, 0, 0.5], ["S", "6c", 0, 0, 0.2273]], "relaxed_in": "r²SCAN+rVV10", "starting_structure": "a guess, made by putting other elements into another crystal's structure, with its cell estimated from like compounds, by learned potentials and a fit to DFT's volumes"}, "ground_state": {"method": "r²SCAN+rVV10", "program": "dft", "energy_above_hull_meV_per_atom": 0}, "notes_on_the_results": {"notes": ["By their coarse meshes of k-points, the list's energies can be several meV off.", "The magnetic order is undecided, since the lowest states are too close to rank with confidence. One of them has opposed spins and no net moment, and the values are for another.", "This is the lowest state found from 11 collinear starts. The list's distances and energies, per Am, are from rougher runs with fewer k-points, on the structure relaxed from parallel spins. With the full k-points, and relaxed only where that promised a gain, the best other state lies 0.1 meV per Am higher. The list leaves out further states, from +45 up.", "It is a half-metal, with its gap in the minority spin. r²SCAN puts the filled 5f levels of americium too high and the empty ones too low, which can close a gap, and then makes its magnetic order and spin polarisation unreliable."]}}